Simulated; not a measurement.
{"material": "P6₃/mmc La(0001) on I4/mcm W₅Si₃(110)", "family": "joints between two conductors", "design": {"substrate": "W5Si3", "film": "La", "fit": 1}, "method": "One abrupt interface between two stoichiometric slabs in vacuum, at 0 K, with the film strained to the substrate. Indices are on the axes of each space group's standard setting. Each crystal was relaxed beforehand in r²SCAN+rVV10 in VASP. The learned potential PET-MAD ranked its faces and endings, and with D3 chose the arrangement, and but for magnetic metals and some other magnets set the film's thinning and inner displacements and each slab's far face, which DFT holds as they are. r²SCAN+rVV10 in our DFT code (PAW, 480 eV, dipole correction) relaxed up to 6 Å on each side of the interface, and the same atoms of each slab alone, for up to three pairs of endings. The values are those of the pair with the highest work of separation less the cost of its two cuts, which is the potential's less what the bare slabs gain in DFT.", "check_against_measurements": {"summary": "The works were compared with published values for 30 pairs. The 6 pairs of solid elements, whose values rest on estimated surface energies, were 0.27 J/m² off (root mean square), but the 24 of a metal on a carbide, nitride or boride, mostly measured as liquid drops and then raised by 28% (the median by which the solid metals' calculated surface energies exceed their liquids' measured surface tensions), were 1.3 J/m² too high on average, and their differences hardly beat predicting none (1.15 against 1.26 J/m²). The work functions of 41 faces, nearly all of elements, were 0.31 eV off, and 0.11 eV too low on average. Works between other compounds, and the distance, are unchecked. About a fifth of the library was added after this comparison: most of its magnets, ordered alloys and semimetals, every crystal of over 24 atoms, and those with Pr, Nd or a noble gas.", "properties": {"work of separation": {"bar": "missed, with an error in a change of 1.18 J/m², against a bar of 0.45 and 1.44 for predicting no change", "least_change_taken_as_resolved": "1.45 J/m²"}, "contact potential": {"bar": "missed, with an error in a change of 0.41 eV, against a bar of 0.30 and 0.82 for predicting no change", "least_change_taken_as_resolved": "0.45 eV"}}}, "warnings": ["Nothing tests how far the two crystals would react in time, or whether this interface could be grown. Other faces, endings or oxygen contents can give very different values."], "caution": "Some of these results are doubtful; see the notes after them.", "substrate": {"formula": "W5Si3", "space_group": "I4/mcm", "lattice_lengths_A": [9.595, 9.595, 4.925], "face": "(110)", "cells_in_the_ending": 1, "outer_planes_before_relaxing": "W₂Si, W₂ at 1.0 Å, W₂Si₂ at 2.4 Å", "on_the_relaxed_bare_face": "each element's outermost atom lies at a depth of 0.0 Å for Si and 0.3 Å for W", "bare_work_function_eV": 4.69}, "film": {"formula": "La", "space_group": "P6_3/mmc", "lattice_lengths_A": [3.75, 3.75, 11.956], "face": "(0001)", "cells_in_the_ending": 1, "outer_planes_before_relaxing": "La, La at 3.0 Å", "note": "The lattice lengths are the unstrained crystal's, and the bare levels the strained film's.", "bare_work_function_eV": 3.41}, "fit": "8 cells of La(0001) on 3 of W₅Si₃(110), with [1-540] along [1-13], in 100.3 Å² and 128 atoms; the film is strained by +4.5% and −1.5% in the plane and −1.5% along its normal", "values": {"work_of_separation_J_per_m2": 2.9, "shortest_distance_across_A": 2.95, "contact_potential_eV": -1.29}, "standard_errors": {"work_of_separation_J_per_m2": 0.02, "contact_potential_eV": 0.14, "shortest_distance_across_A": 0.07}, "definitions": {"work_of_separation_J_per_m2": "The energy to part the interface into two relaxed slabs, with the film still strained.", "shortest_distance_across_A": "The shortest distance between an atom of the substrate and one of the film.", "contact_potential_eV": "The film's work function less the substrate's, on the bare faces that join.", "standard_errors": "Rough allowances for tied endings, a field in a slab, charge in r²SCAN's bands or a semimetal's gap on the k-mesh. They aren't statistical, and leave out the method's own error."}, "search": ["the learned potential PET-MAD, with D3's dispersion, relaxed 30 placings of 3 pairs of endings, and has a work of separation of 3.15 J/m² for this one", "W₅Si₃ ends, before relaxing and in one cell of its face, in W₂Si, W₂ at 1.0 Å, W₂Si₂ at 2.4 Å", "La ends, before relaxing and in one cell of its face, in La, La at 3.0 Å"], "other_endings": ["in the same DFT with W₅Si₃ ending in Si, W₂Si at 1.0 Å, W₂ at 2.0 Å (the cut goes through a plane of Si₂, and leaves it partly filled, with Si), which ranks 0.11 J/m² behind: contact potential −1.56 eV and work of separation 2.85 J/m², with a bare work function of 4.97 eV for W₅Si₃ and La–Si nearest across (its joined cell's furthest atom, of La, moved 2.99 Å; less sure, for a rearranged joined cell, a rearranged bare slab and a slab that may have changed form)", "in the same DFT with W₅Si₃ ending in Si₂, W₂Si at 1.0 Å, W₂ at 2.0 Å, which ranks 0.26 J/m² behind: contact potential −1.42 eV and work of separation 2.66 J/m², with a bare work function of 4.83 eV for W₅Si₃ and La–Si nearest across (its joined cell's furthest atom, of La, moved 1.89 Å; less sure, for a rearranged joined cell, a rearranged bare slab and a slab that may have changed form)", "another pair of endings ties with the first, in this ranking or in the potential's alone, so its values could have come first"], "bonding": "shortest distance across 2.95 Å (La–W, the film's atom first); contacts within 1.17 times their covalent radii and 0.7 Å of both atoms' shortest: La–W 24.9 per nm² at 2.95–3.69 Å, La–Si 9.0 per nm² at 3.12–3.53 Å", "structure": {"cell_A": [[7.388, 6.785, 0.0], [-7.388, 6.785, 0.0], [0.0, 0.0, 38.4]], "symbols": "Si Si W W Si W W W W Si Si W W Si W W Si Si W W Si W W W W Si Si W W Si W W Si Si W W Si W W W W Si Si W W Si W W Si Si W W Si W W W W Si Si W W Si W W Si Si W W Si W W W W Si Si W W Si W W Si Si W W Si W W W W Si Si W W Si W W La La La La La La La La La La La La La La La La La La La La La La La La La La La La La La La La", "substrate_atoms": 96, "positions_from_the_learned_potential_A": [[-1.24, 6.79, 7.48], [1.22, 6.79, 7.48], [-4.93, 4.76, 8.59], [2.46, 8.81, 8.59], [-0.01, 10.18, 8.58], [-0.0, 7.83, 9.54], [-0.0, 12.52, 9.54], [3.69, 10.18, 10.97], [1.23, 10.18, 10.96], [-4.93, 5.69, 10.92], [2.46, 7.88, 10.92], [0.0, 12.57, 12.29], [-0.0, 7.78, 12.29], [-0.0, 10.18, 13.21], [2.46, 8.81, 13.32], [-4.93, 4.76, 13.32], [1.23, 6.78, 14.32], [-1.23, 6.78, 14.32], [-0.0, 11.53, 15.31], [0.0, 8.82, 15.31], [2.46, 10.17, 15.43], [2.48, 7.79, 16.35], [-4.93, 5.78, 16.35], [1.24, 10.16, 17.71], [3.69, 10.18, 17.71], [-0.0, 12.47, 17.68], [-0.0, 7.86, 17.67], [-4.91, 5.74, 18.97], [2.52, 7.8, 19.04], [2.42, 10.16, 20.23], [-0.01, 8.84, 19.93], [0.01, 11.58, 19.95], [-6.16, 6.79, 7.48], [-3.7, 6.79, 7.48], [4.92, 4.76, 8.59], [-2.46, 8.81, 8.59], [2.46, 3.39, 8.58], [-4.93, 7.83, 9.54], [2.46, 5.74, 9.54], [-1.23, 10.18, 10.97], [3.69, 3.39, 10.96], [4.92, 5.69, 10.92], [-2.46, 7.88, 10.92], [2.47, 5.78, 12.29], [-4.93, 7.78, 12.29], [2.46, 3.39, 13.21], [-2.46, 8.81, 13.32], [4.93, 4.76, 13.32], [-3.69, 6.78, 14.32], [-6.16, 6.78, 14.32], [2.46, 4.75, 15.32], [-4.93, 8.81, 15.32], [-2.47, 10.17, 15.43], [-2.48, 7.79, 16.36], [4.93, 5.77, 16.35], [-3.69, 10.18, 17.71], [-1.24, 10.16, 17.71], [2.43, 5.68, 17.69], [-4.96, 7.91, 17.71], [4.9, 5.75, 18.98], [-2.53, 7.8, 19.05], [-2.42, 10.18, 20.24], [-4.94, 8.87, 20.02], [2.46, 4.74, 19.98], [3.69, 6.79, 7.48], [6.15, 6.79, 7.48], [-0.0, 4.76, 8.59], [-0.0, 2.03, 8.59], [-2.47, 3.39, 8.58], [4.92, 7.83, 9.54], [-2.46, 5.74, 9.54], [1.23, 3.39, 10.97], [-1.23, 3.39, 10.96], [-0.0, 5.69, 10.92], [-0.0, 1.1, 10.92], [-2.46, 5.78, 12.29], [4.92, 7.78, 12.29], [-2.46, 3.39, 13.21], [-0.0, 2.03, 13.32], [-0.0, 4.76, 13.32], [6.16, 6.78, 14.32], [3.69, 6.78, 14.32], [-2.46, 4.75, 15.31], [4.93, 8.81, 15.31], [0.0, 3.39, 15.42], [0.0, 1.01, 16.36], [0.0, 5.78, 16.36], [-1.22, 3.4, 17.69], [1.22, 3.4, 17.69], [-2.42, 5.68, 17.69], [4.96, 7.9, 17.69], [0.01, 5.81, 19.15], [0.01, 0.99, 19.12], [-0.02, 3.42, 20.14], [4.93, 8.84, 19.99], [-2.45, 4.74, 19.98], [0.64, 5.08, 30.92], [0.65, 7.27, 28.18], [-2.84, 5.21, 25.5], [-1.91, 7.41, 22.02], [-4.9, 8.47, 30.92], [2.5, 3.87, 28.18], [-1.16, 1.72, 25.32], [0.09, 1.17, 22.34], [-3.06, 5.08, 30.92], [-3.04, 7.27, 28.18], [0.81, 11.97, 25.3], [-4.83, 6.12, 21.85], [-1.21, 1.69, 30.92], [-1.2, 3.87, 28.18], [2.56, 8.37, 25.24], [-2.8, 3.52, 22.75], [0.64, 11.86, 30.92], [-6.74, 7.27, 28.18], [4.44, 5.1, 25.24], [4.94, 6.21, 21.87], [2.49, 8.47, 30.92], [2.5, 10.66, 28.18], [-1.01, 8.51, 25.26], [-0.0, 10.32, 22.72], [4.33, 5.08, 30.92], [4.34, 7.27, 28.18], [0.53, 5.02, 25.09], [1.89, 7.38, 22.0], [-1.21, 8.47, 30.92], [-1.2, 10.66, 28.18], [-4.78, 8.29, 25.33], [2.88, 3.48, 22.86]], "relaxed_positions_A": [[-1.24, 6.79, 7.48], [1.22, 6.79, 7.48], [-4.93, 4.76, 8.59], [2.46, 8.81, 8.59], [-0.01, 10.18, 8.58], [-0.0, 7.83, 9.54], [-0.0, 12.52, 9.54], [3.69, 10.18, 10.97], [1.23, 10.18, 10.96], [-4.93, 5.69, 10.92], [2.46, 7.88, 10.92], [0.0, 12.57, 12.29], [-0.0, 7.78, 12.29], [0.0, 10.18, 13.21], [2.46, 8.81, 13.32], [-4.93, 4.76, 13.32], [1.23, 6.78, 14.32], [-1.23, 6.78, 14.32], [-0.0, 11.53, 15.32], [0.0, 8.82, 15.32], [2.47, 10.17, 15.44], [2.48, 7.79, 16.37], [-4.92, 5.78, 16.36], [1.25, 10.16, 17.73], [3.69, 10.18, 17.73], [-0.01, 12.44, 17.67], [-0.01, 7.88, 17.65], [-4.9, 5.78, 19.0], [2.55, 7.76, 19.04], [2.42, 10.15, 20.22], [0.03, 8.75, 19.92], [0.02, 11.62, 19.96], [-6.16, 6.79, 7.48], [-3.7, 6.79, 7.48], [4.92, 4.76, 8.59], [-2.46, 8.81, 8.59], [2.46, 3.39, 8.58], [-4.93, 7.83, 9.54], [2.46, 5.74, 9.54], [-1.23, 10.18, 10.97], [3.69, 3.39, 10.96], [4.92, 5.69, 10.92], [-2.46, 7.88, 10.92], [2.47, 5.78, 12.29], [-4.93, 7.78, 12.29], [2.46, 3.39, 13.21], [-2.46, 8.81, 13.32], [4.93, 4.76, 13.32], [-3.69, 6.78, 14.32], [-6.16, 6.78, 14.32], [2.47, 4.75, 15.32], [-4.92, 8.82, 15.33], [-2.47, 10.17, 15.44], [-2.47, 7.79, 16.37], [4.92, 5.77, 16.36], [-3.68, 10.18, 17.75], [-1.24, 10.16, 17.72], [2.4, 5.66, 17.69], [-4.95, 7.91, 17.7], [4.88, 5.79, 19.01], [-2.53, 7.74, 19.08], [-2.37, 10.15, 20.21], [-4.93, 8.86, 20.0], [2.49, 4.72, 19.99], [3.69, 6.79, 7.48], [6.15, 6.79, 7.48], [-0.0, 4.76, 8.59], [-0.0, 2.03, 8.59], [-2.47, 3.39, 8.58], [4.92, 7.83, 9.54], [-2.46, 5.74, 9.54], [1.23, 3.39, 10.97], [-1.23, 3.39, 10.96], [-0.0, 5.69, 10.92], [-0.0, 1.1, 10.92], [-2.46, 5.78, 12.29], [4.92, 7.78, 12.29], [-2.46, 3.39, 13.21], [0.0, 2.03, 13.32], [0.0, 4.76, 13.32], [6.16, 6.78, 14.32], [3.69, 6.78, 14.32], [-2.46, 4.76, 15.32], [4.93, 8.82, 15.32], [0.0, 3.39, 15.42], [0.0, 1.01, 16.38], [0.0, 5.77, 16.37], [-1.21, 3.4, 17.69], [1.22, 3.39, 17.69], [-2.4, 5.67, 17.69], [4.97, 7.92, 17.69], [0.02, 5.91, 19.19], [0.01, 0.93, 19.14], [-0.01, 3.47, 20.09], [4.95, 8.84, 19.98], [-2.48, 4.73, 19.97], [0.44, 5.29, 31.2], [0.46, 7.47, 28.46], [-3.08, 5.35, 25.58], [-1.8, 7.29, 22.02], [-5.1, 8.68, 31.2], [2.3, 4.08, 28.46], [-1.25, 1.76, 25.41], [0.14, 1.25, 22.28], [-3.25, 5.29, 31.2], [-3.24, 7.47, 28.46], [0.65, 12.1, 25.48], [-4.86, 6.02, 21.98], [-1.4, 1.89, 31.2], [-1.39, 4.08, 28.46], [2.38, 8.47, 25.48], [-2.83, 3.32, 22.82], [0.44, 12.07, 31.2], [-6.93, 7.47, 28.46], [4.32, 5.3, 25.44], [5.06, 6.08, 21.94], [2.29, 8.68, 31.2], [2.3, 10.87, 28.46], [-1.33, 8.59, 25.33], [0.07, 10.3, 22.77], [4.14, 5.29, 31.2], [4.15, 7.47, 28.46], [0.38, 5.26, 25.12], [1.98, 7.35, 21.97], [-1.4, 8.68, 31.2], [-1.39, 10.87, 28.46], [-4.93, 8.34, 25.57], [2.99, 3.4, 22.9]], "largest_force_eV_per_A": 0.041}, "notes_on_the_results": {"warnings": ["The joined cell has rearranged, moving an atom of La in La by 3.5 Å, and another search could end elsewhere.", "Alone, the slab of La has rearranged, moving an atom of La by 2.1 Å. Its bare levels are that slab's, and the work is measured against it."]}, "run_times": ["structure search with the learned potential PET-MAD and D3 (128 atoms): 336 s on 16 vCPUs (AMD EPYC).", "r²SCAN+rVV10 relaxation of a slab in our DFT code, 7 runs (96 to 128 atoms): 77 to 1,226 s each on 16 vCPUs (AMD EPYC, Intel Xeon).", "r²SCAN+rVV10 single point of a slab in our DFT code, 6 runs (96 to 128 atoms): 53 to 853 s each on 16 vCPUs (AMD EPYC, Intel Xeon).", "r²SCAN+rVV10 relaxation of a slab in our DFT code (32 atoms): 555 s on 16 vCPUs (Intel Xeon).", "r²SCAN+rVV10 single point of a slab in our DFT code (32 atoms): 208 s on 16 vCPUs (Intel Xeon)."]}